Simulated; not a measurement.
{"formula": "Ba2VO(PO4)2", "space_group": "C2/c", "property": "core-level binding energy in X-ray photoemission", "of": {"line": "P 2p3/2"}, "method": {"name": "r²SCAN+U (U = 1 eV on V) without the valence electrons' spin–orbit coupling, with a core electron taken out of one atom in a supercell of 84 atoms, and the valence electrons relaxed (ΔSCF)", "program": "dft", "known_error": "We have set no line with a U against a measurement. Without one, r²SCAN's own energies in crystals with a gap were usually too high, by up to 1.3 eV for a 1s line and 3.8 for others."}, "notes": ["The spins were started in the crystal's ferromagnetic order.", "Counted from the valence band's top, an energy tells as much of that top as of the atom's charge, and a spectrum that is counted from the Fermi level would lie higher.", "The energies are the calculation's own, with no measured line to set their scale. In the supercell, the DFT code's search for a lower state of the electrons was off. Satellites, vibrations and surfaces are left out.", "The remaining notes are on the crystal's structure and ground state.", "A measured crystal that otherwise matches it is reported with a distortion to a lower symmetry, which the calculated one lacks.", "r²SCAN+U can choose the wrong magnetic order, or give one to a crystal that really has none.", "A U can give moments to a compound with one d electron that really has none, as it does the metal SrVO₃, and VO₂, whose ions really pair."], "caution": "The crystal's structure or ground state is in some doubt; see the notes after the results.", "structure": {"cell": {"a": 17.633, "b": 5.483, "c": 9.453, "beta": 110.28}, "sites": [["Ba", "8f", 0.1628, 0.0183, 0.3271], ["V", "4e", 0, 0.5655, 0.25], ["P", "8f", 0.1306, 0.4687, 0.5743], ["O", "4e", 0, 0.8626, 0.25], ["O", "8f", 0.0557, 0.4008, 0.4351], ["O", "8f", 0.1037, 0.4867, 0.7149], ["O", "8f", 0.1693, 0.2901, 0.0581], ["O", "8f", 0.1909, 0.2571, 0.6016]], "relaxed_in": "r²SCAN+U (U = 1 eV on V)", "starting_structure": "a measured one from the Crystallography Open Database"}, "values": {"binding_energy_from_the_valence_band_top_eV": 133.7, "counted_from": "the valence band's top"}, "ground_state": {"method": "r²SCAN+U", "program": "dft", "energy_above_hull_meV_per_atom": 0, "magnetic_order": "ferromagnetic", "kind_of_order_is_decided_in_this_method": false}, "notes_on_the_results": {"notes": ["The same calculation in plain r²SCAN gives 134.18 eV.", "The hole leaves the supercell charged. The DFT code adds 0.60 eV for its periodic images, with the electrons' permittivity of 3.0 to 3.2 that it gives in PBEsol+U.", "The remaining notes are on the crystal's structure and ground state.", "The crystal's relaxation began in space group C2 with 28 atoms in the primitive cell, and ended within 0.03 Å of the higher symmetry of space group C2/c.", "The magnetic order is undecided, since the lowest states are too close to rank with confidence."]}, "run_times": {"this_property": ["r²SCAN+U single point (28 atoms, 9 k-points, spin-polarised): 21 s on 4 vCPUs (AMD EPYC).", "PBEsol+U DFPT permittivity and Born charges with their ground state (28 atoms, 48 k-points, further k-points of its own for the field's response, spin-polarised): 81 s on 16 vCPUs (AMD EPYC).", "pydefect, image-charge correction: 1 s on 4 vCPUs (Intel Xeon).", "r²SCAN+U ΔSCF core-level binding energy from a ground state and a core-hole run (84 atoms, 3 k-points, spin-polarised): 2.1 min on 16 vCPUs (AMD EPYC).", "r²SCAN single point (28 atoms, 9 k-points, spin-polarised): 35 s on 4 vCPUs (AMD EPYC).", "r²SCAN ΔSCF core-level binding energy from a ground state and a core-hole run (84 atoms, 3 k-points, spin-polarised): 2.1 min on 16 vCPUs (AMD EPYC).", "Together these used 92 vCPU-minutes."]}}